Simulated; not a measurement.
{"series": "elimination from an adsorbed fragment, as the cover of the other sites changes (reaction: GeH₂* → Ge* + H₂(g); crystal: Si; face: (001)-2×1; bridging neighbouring atoms of two dimers in one row (Si and Si))", "what_changes": "the cover of the other sites", "about": "These values are gathered from the members' own records, and the series may have further members that aren't given here. A pair of members is compared in the methods that have both. The methods disagree on it if two put it in opposite orders, each by more than any stated margin, and it's otherwise too close to tell if one is within that margin. Signs are counted likewise. A percentage is null where the mean size is within the margin. Agreement between methods doesn't show that they're right.", "quantities": [{"quantity": "the barrier from the lowest earlier minimum on the surface to the saddle, in eV", "methods_and_checks": [{"for": ["H"], "about": "Plane-wave PAW DFT on slabs in the DFT code, with no zero-point terms. A learned potential proposed the structures, r²SCAN+rVV10 converged them, and any other method is a single point on those. This sort of step hasn't been checked against measurements. Where 17 of our saddles' energies from the gas were set against experiments, mostly for small molecules on silicon and metals, r²SCAN+rVV10 was off by 0.38 eV on average (70% of their mean size), and too low in 16. On the same structures the error was 0.30 eV (55%) in rev-vdW-DF2, 0.28 eV (51%) in RPBE. RPBE has no dispersion term, so can put a state that dispersion binds, as it does a large adsorbed molecule, far too high. The methods' agreement is therefore also counted without it. A value “on a cluster” is a hybrid's on the slab, corrected to the named method on a cluster that is cut from it, and so isn't independent of that hybrid's."}, {"for": ["none"], "about": "Plane-wave PAW DFT on slabs in the DFT code, with no zero-point terms. A learned potential proposed the structures, r²SCAN+rVV10 converged them, and any other method is a single point on those. This sort of step hasn't been checked against measurements. Where 17 of our saddles' energies from the gas were set against experiments, mostly for small molecules on silicon and metals, r²SCAN+rVV10 was off by 0.38 eV on average (70% of their mean size), and too low in 16. On the same structures the error was 0.30 eV (55%) in rev-vdW-DF2, 0.28 eV (51%) in RPBE. RPBE has no dispersion term, so can put a state that dispersion binds, as it does a large adsorbed molecule, far too high. The methods' agreement is therefore also counted without it."}], "members": [{"member": "H", "r²SCAN+rVV10": 1.64, "CCSD(T) on a cluster": 1.79, "HSE06-D3(BJ)": 1.7, "rev-vdW-DF2": 1.49, "RPBE": 1.54, "ωB97M-V": 1.8}, {"member": "none", "note": "Its own record lists a doubt.", "r²SCAN+rVV10": 1.74, "HSE06-D3(BJ)": 1.81, "rev-vdW-DF2": 1.58, "RPBE": 1.64}], "agreement": {"margin": 0.03, "all methods but CCSD(T) on a cluster and RPBE": {"on_each_member's_sign": {"agree": 2, "disagree": 0}, "on_each_pair's_order": {"agree": 1, "disagree": 0}}, "all methods": {"on_each_member's_sign": {"agree": 2, "disagree": 0}, "on_each_pair's_order": {"agree": 1, "disagree": 0}}, "HSE06-D3(BJ) against r²SCAN+rVV10": {"on_each_member's_sign": {"agree": 2, "disagree": 0}, "on_each_pair's_order": {"agree": 1, "disagree": 0}, "mean_difference": 0.065, "mean_absolute_difference_as_percent_of_the_mean_size": 3.8, "mean_absolute_difference_in_changes_between_members_as_percent_of_their_mean_size": 10.0}, "rev-vdW-DF2 against r²SCAN+rVV10": {"on_each_member's_sign": {"agree": 2, "disagree": 0}, "on_each_pair's_order": {"agree": 1, "disagree": 0}, "mean_difference": -0.155, "mean_absolute_difference_as_percent_of_the_mean_size": 9.2, "mean_absolute_difference_in_changes_between_members_as_percent_of_their_mean_size": 10.0}, "RPBE against r²SCAN+rVV10": {"on_each_member's_sign": {"agree": 2, "disagree": 0}, "on_each_pair's_order": {"agree": 1, "disagree": 0}, "mean_difference": -0.1, "mean_absolute_difference_as_percent_of_the_mean_size": 5.9, "mean_absolute_difference_in_changes_between_members_as_percent_of_their_mean_size": 0.0}}}, {"quantity": "the largest rise on the whole way from the reactants to the products, any desorption included, in eV", "methods_and_checks": [{"for": ["H"], "about": "Plane-wave PAW DFT on slabs in the DFT code, with no zero-point terms. A learned potential proposed the structures, r²SCAN+rVV10 converged them, and any other method is a single point on those. This sort of step hasn't been checked against measurements. Where 17 of our saddles' energies from the gas were set against experiments, mostly for small molecules on silicon and metals, r²SCAN+rVV10 was off by 0.38 eV on average (70% of their mean size), and too low in 16. On the same structures the error was 0.30 eV (55%) in rev-vdW-DF2, 0.28 eV (51%) in RPBE. RPBE has no dispersion term, so can put a state that dispersion binds, as it does a large adsorbed molecule, far too high. The methods' agreement is therefore also counted without it. A value “on a cluster” is a hybrid's on the slab, corrected to the named method on a cluster that is cut from it, and so isn't independent of that hybrid's."}, {"for": ["none"], "about": "Plane-wave PAW DFT on slabs in the DFT code, with no zero-point terms. A learned potential proposed the structures, r²SCAN+rVV10 converged them, and any other method is a single point on those. This sort of step hasn't been checked against measurements. Where 17 of our saddles' energies from the gas were set against experiments, mostly for small molecules on silicon and metals, r²SCAN+rVV10 was off by 0.38 eV on average (70% of their mean size), and too low in 16. On the same structures the error was 0.30 eV (55%) in rev-vdW-DF2, 0.28 eV (51%) in RPBE. RPBE has no dispersion term, so can put a state that dispersion binds, as it does a large adsorbed molecule, far too high. The methods' agreement is therefore also counted without it."}], "members": [{"member": "H", "r²SCAN+rVV10": 1.64, "CCSD(T) on a cluster": 1.79, "HSE06-D3(BJ)": 1.7, "rev-vdW-DF2": 1.49, "RPBE": 1.54, "ωB97M-V": 1.8}, {"member": "none", "note": "Its own record lists a doubt.", "r²SCAN+rVV10": 1.74, "HSE06-D3(BJ)": 1.81, "rev-vdW-DF2": 1.58, "RPBE": 1.64}], "agreement": {"margin": 0.03, "all methods but CCSD(T) on a cluster and RPBE": {"on_each_member's_sign": {"agree": 2, "disagree": 0}, "on_each_pair's_order": {"agree": 1, "disagree": 0}}, "all methods": {"on_each_member's_sign": {"agree": 2, "disagree": 0}, "on_each_pair's_order": {"agree": 1, "disagree": 0}}, "HSE06-D3(BJ) against r²SCAN+rVV10": {"on_each_member's_sign": {"agree": 2, "disagree": 0}, "on_each_pair's_order": {"agree": 1, "disagree": 0}, "mean_difference": 0.065, "mean_absolute_difference_as_percent_of_the_mean_size": 3.8, "mean_absolute_difference_in_changes_between_members_as_percent_of_their_mean_size": 10.0}, "rev-vdW-DF2 against r²SCAN+rVV10": {"on_each_member's_sign": {"agree": 2, "disagree": 0}, "on_each_pair's_order": {"agree": 1, "disagree": 0}, "mean_difference": -0.155, "mean_absolute_difference_as_percent_of_the_mean_size": 9.2, "mean_absolute_difference_in_changes_between_members_as_percent_of_their_mean_size": 10.0}, "RPBE against r²SCAN+rVV10": {"on_each_member's_sign": {"agree": 2, "disagree": 0}, "on_each_pair's_order": {"agree": 1, "disagree": 0}, "mean_difference": -0.1, "mean_absolute_difference_as_percent_of_the_mean_size": 5.9, "mean_absolute_difference_in_changes_between_members_as_percent_of_their_mean_size": 0.0}}}, {"quantity": "the reaction energy, in eV", "methods_and_checks": [{"for": ["H"], "about": "Plane-wave PAW DFT on slabs in the DFT code, with no zero-point terms. A learned potential proposed the structures, r²SCAN+rVV10 converged them, and any other method is a single point on those. This sort of step hasn't been checked against measurements. Where 17 of our saddles' energies from the gas were set against experiments, mostly for small molecules on silicon and metals, r²SCAN+rVV10 was off by 0.38 eV on average (70% of their mean size), and too low in 16. On the same structures the error was 0.30 eV (55%) in rev-vdW-DF2, 0.28 eV (51%) in RPBE. RPBE has no dispersion term, so can put a state that dispersion binds, as it does a large adsorbed molecule, far too high. The methods' agreement is therefore also counted without it. A value “on a cluster” is a hybrid's on the slab, corrected to the named method on a cluster that is cut from it, and so isn't independent of that hybrid's."}, {"for": ["none"], "about": "Plane-wave PAW DFT on slabs in the DFT code, with no zero-point terms. A learned potential proposed the structures, r²SCAN+rVV10 converged them, and any other method is a single point on those. This sort of step hasn't been checked against measurements. Where 17 of our saddles' energies from the gas were set against experiments, mostly for small molecules on silicon and metals, r²SCAN+rVV10 was off by 0.38 eV on average (70% of their mean size), and too low in 16. On the same structures the error was 0.30 eV (55%) in rev-vdW-DF2, 0.28 eV (51%) in RPBE. RPBE has no dispersion term, so can put a state that dispersion binds, as it does a large adsorbed molecule, far too high. The methods' agreement is therefore also counted without it."}], "members": [{"member": "H", "r²SCAN+rVV10": 0.67, "CCSD(T) on a cluster": 0.71, "HSE06-D3(BJ)": 0.71, "rev-vdW-DF2": 0.46, "RPBE": 0.41, "ωB97M-V": 0.81}, {"member": "none", "note": "Its own record lists a doubt.", "r²SCAN+rVV10": 0.63, "HSE06-D3(BJ)": 0.67, "rev-vdW-DF2": 0.4, "RPBE": 0.36}], "agreement": {"margin": 0.03, "all methods but CCSD(T) on a cluster and RPBE": {"on_each_member's_sign": {"agree": 2, "disagree": 0}, "on_each_pair's_order": {"agree": 1, "disagree": 0}}, "all methods": {"on_each_member's_sign": {"agree": 2, "disagree": 0}, "on_each_pair's_order": {"agree": 1, "disagree": 0}}, "HSE06-D3(BJ) against r²SCAN+rVV10": {"on_each_member's_sign": {"agree": 2, "disagree": 0}, "on_each_pair's_order": {"agree": 1, "disagree": 0}, "mean_difference": 0.04, "mean_absolute_difference_as_percent_of_the_mean_size": 6.2, "mean_absolute_difference_in_changes_between_members_as_percent_of_their_mean_size": 0.0}, "rev-vdW-DF2 against r²SCAN+rVV10": {"on_each_member's_sign": {"agree": 2, "disagree": 0}, "on_each_pair's_order": {"agree": 1, "disagree": 0}, "mean_difference": -0.22, "mean_absolute_difference_as_percent_of_the_mean_size": 33.8, "mean_absolute_difference_in_changes_between_members_as_percent_of_their_mean_size": 50.0}, "RPBE against r²SCAN+rVV10": {"on_each_member's_sign": {"agree": 2, "disagree": 0}, "on_each_pair's_order": {"agree": 1, "disagree": 0}, "mean_difference": -0.265, "mean_absolute_difference_as_percent_of_the_mean_size": 40.8, "mean_absolute_difference_in_changes_between_members_as_percent_of_their_mean_size": 25.0}}}]}